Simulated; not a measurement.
{"material": "amorphous SiO₂/largely crystalline HfO₂ with an oxide layer of 50% Ge and 50% Zr", "family": "dipole layers between amorphous silica and largely crystalline hafnia", "design": {"dopant": "Ge", "codopant": "Zr", "share": 50}, "added_cations_1e14_per_cm2": {"Ge": 3.63, "Zr": 3.63}, "method": "Learned potentials made this structure. NEP89 quenched the two films, and PET-MAD relaxed them, and then, with every mass set to 25 u, melted the middle of the stack at 5000 K, held it at 3200 K for 4.5 ps, cooled it to 1400 K in 9 ps and then to 100 K, and relaxed it. r²SCAN at 500 eV (PAW, Γ point, dipole correction) then relaxed it for up to 12 steps, towards 0.12 eV/Å. Atoms tagged 0 stayed where the potentials put them, and those tagged 2 moved as one body. The undoped stacks' and crystalline oxides' values were calculated beforehand in the DFT code, with the same PAW files. A threshold shift is the vacuum step of a blank, which is the same stack with a layer of HfO₂, less this stack's.", "check_against_measurements": "This method missed its check: for six elements, differences between mean shifts were 0.32 V off, where 0.25 was allowed and predicting no change gives 0.44. That supports a large change's direction, and not its size. The other quantities are unchecked. No measured shift was compared for Ge. No measured shift was compared for Zr.", "limits": "There is no silicon channel, gate metal or fixed charge, and the layer was put at the interface by hand. The potentials have no explicit long-range electrostatics. PET-MAD's energies favour large dipoles more than r²SCAN's do, so it probably exaggerates differences between layers. The slab's free faces can set its gap. The melt's height is fixed by an assumed volume for each oxide, which the added thickness mostly repeats.", "note": "This is one small glass. Its step scatters from glass to glass by 0.6 to 1.2 V, depending on the layer, so only the mean of many is a prediction. A state's shares are as the DFT code divides it among the atoms, and another division would give other shares.", "zero_of_the_shifts": "The blank only adds HfO₂ to HfO₂, which should shift nothing, yet its vacuum step lies 0.26 ± 0.05 V from that of the stack with no layer, for an unknown cause. So the zero of these shifts is unsure by about that much, and those from the blank were mostly more negative than the measured ones. This layer's mean shift is negative from the blank and positive from the stack with no layer, so the calculation doesn't show which way it moves a threshold.", "threshold_shift_of_all_cells_V": {"mean": -0.046, "standard_error": 0.062, "cells": 127, "mean_from_the_stack_with_no_layer": 0.218}, "r2SCAN": {"vacuum_step_hafnia_less_silica_eV": -2.0, "slab_gap_eV": 3.748, "highest_filled_state_shares": {"O": 0.95, "Si": 0.0, "Hf": 0.02, "Zr": 0.01, "Ge": 0.01}, "lowest_empty_state_shares": {"O": 0.51, "Si": 0.0, "Hf": 0.18, "Zr": 0.0, "Ge": 0.3}, "threshold_shift_V": 0.411, "largest_force_left_eV_per_angstrom": 0.076, "dopants": {"Ge": {"effective_coordination_number": 3.91, "oxygen_bond_angstrom": 1.758, "share_of_its_oxygens_on_Si": 0.2, "share_of_its_oxygens_on_Hf": 0.53}, "Zr": {"effective_coordination_number": 4.92, "oxygen_bond_angstrom": 2.053, "share_of_its_oxygens_on_Si": 0.28, "share_of_its_oxygens_on_Hf": 0.5}}, "Si_O_Si_bridges": 44, "oxygens_on_one_Si": 8, "O_O_bonds": 0}, "structure_from_the_learned_potentials": {"cell_angstrom": [10.5, 10.5, 29.0], "elements": "O Si O O Si O O O O O O O Si Si O O Si Si O O Si O O O O O O Si Si O Si Si O Si Si Si O Si O O O Si Si O O O O O Si Si O O Si Si O O O O O O Si O O O O Si O O O O Si O O O O Hf O O Hf O O O O O O O Hf O O O O O O Hf O O O O Hf O O O Hf Hf O O Hf Hf O O O O O O O O Hf O Hf O Hf Hf O Hf O Hf O Hf O Hf Hf O Hf O O Hf O Hf Hf O O Hf O Hf Zr O O O O Zr Ge O O Ge O O O O Zr O Ge O O O Ge O O Zr", "tags": "111010100010011100000100100111111011000101011111000100100001010010110010122222112211112221212122112212111122211111121222122221212111212122211211111111111111111111111111", "positions_angstrom": [[2.28, 5.585, 10.094], [2.367, 6.767, 11.187], [10.438, 1.734, 10.698], [10.174, 3.996, 5.245], [6.369, 1.918, 11.844], [6.128, 1.006, 5.723], [5.826, 1.497, 10.347], [4.032, 7.667, 8.346], [0.287, 7.834, 7.561], [8.171, 8.088, 7.911], [3.46, 9.376, 12.793], [9.475, 1.37, 5.636], [5.433, 10.312, 6.617], [3.176, 4.338, 9.586], [9.881, 8.505, 9.891], [8.785, 10.25, 11.421], [9.619, 8.668, 8.311], [2.504, 10.096, 6.879], [2.319, 4.42, 5.624], [2.261, 8.677, 6.077], [0.765, 8.012, 6.017], [6.963, 7.128, 9.97], [1.303, 0.606, 6.506], [10.314, 9.224, 5.406], [8.564, 7.695, 12.023], [5.412, 8.695, 6.3], [7.575, 3.194, 5.547], [0.15, 3.709, 13.861], [4.464, 8.599, 11.791], [4.595, 4.516, 10.391], [7.034, 7.263, 11.584], [8.904, 1.217, 10.77], [10.252, 4.165, 9.839], [4.936, 7.294, 7.042], [5.227, 4.77, 11.894], [0.685, 3.188, 10.754], [6.409, 2.52, 7.849], [6.594, 1.3, 8.911], [6.242, 6.45, 7.489], [2.199, 3.1, 10.105], [8.523, 5.543, 8.469], [9.592, 8.862, 11.448], [10.264, 0.127, 6.29], [8.162, 1.205, 9.322], [0.704, 3.678, 12.317], [6.034, 8.426, 12.168], [5.838, 3.341, 12.305], [6.476, 5.821, 12.095], [9.132, 2.937, 5.954], [0.816, 5.0, 5.877], [6.099, 10.469, 8.1], [2.078, 8.073, 10.249], [6.217, 2.586, 6.224], [9.75, 4.507, 8.343], [1.469, 6.609, 12.496], [9.269, 3.171, 7.558], [0.504, 5.069, 7.475], [4.152, 6.164, 6.166], [0.719, 6.55, 5.313], [4.369, 9.329, 10.34], [3.755, 4.588, 6.396], [10.049, 5.183, 14.278], [2.544, 9.824, 8.471], [3.454, 4.271, 7.96], [0.418, 9.122, 12.339], [7.463, 6.754, 8.482], [4.108, 4.938, 13.046], [7.978, 2.116, 11.742], [3.888, 0.28, 6.476], [4.923, 3.544, 5.898], [3.262, 8.701, 9.339], [9.679, 10.195, 7.753], [1.384, 4.157, 19.965], [2.728, 2.409, 21.735], [0.002, 2.401, 21.93], [4.132, 7.65, 22.225], [2.76, 0.652, 23.686], [8.012, 0.653, 23.686], [10.433, 4.255, 18.381], [4.084, 9.141, 18.222], [10.496, 5.897, 21.934], [8.006, 4.152, 23.7], [3.855, 4.026, 19.658], [4.67, 4.305, 16.288], [3.932, 2.114, 14.837], [0.155, 0.992, 16.328], [9.379, 4.148, 22.225], [2.756, 4.149, 23.695], [0.321, 0.646, 23.744], [6.81, 2.428, 15.282], [2.719, 5.895, 21.738], [10.131, 7.178, 16.176], [7.969, 5.895, 21.74], [7.772, 5.849, 19.6], [7.978, 2.411, 21.739], [0.002, 9.396, 21.926], [3.245, 1.452, 17.566], [1.218, 9.438, 18.001], [1.47, 2.4, 23.317], [8.008, 7.648, 23.69], [3.83, 7.68, 20.209], [5.567, 7.655, 23.755], [5.326, 4.351, 18.115], [10.398, 0.604, 18.346], [9.125, 4.135, 19.949], [6.606, 4.194, 19.856], [4.132, 4.152, 22.224], [6.72, 2.403, 23.322], [5.248, 9.4, 21.933], [5.882, 0.897, 13.029], [9.088, 0.615, 20.098], [9.195, 6.101, 18.179], [9.084, 7.677, 20.075], [1.194, 5.835, 18.058], [8.722, 1.92, 18.002], [0.317, 7.649, 23.75], [1.981, 1.514, 15.725], [5.572, 0.652, 23.747], [9.384, 7.646, 22.222], [5.565, 4.152, 23.754], [7.838, 9.436, 19.604], [4.138, 0.654, 22.221], [2.756, 7.648, 23.692], [6.716, 5.901, 23.325], [5.253, 2.404, 21.932], [7.548, 2.315, 19.615], [5.245, 5.903, 21.939], [2.465, 9.44, 19.616], [2.726, 9.399, 21.737], [2.506, 5.832, 19.601], [0.023, 7.739, 18.273], [0.951, 2.534, 18.123], [1.468, 9.396, 23.317], [6.61, 9.607, 17.855], [7.978, 9.399, 21.738], [2.456, 2.365, 19.527], [0.314, 4.147, 23.751], [9.389, 0.648, 22.22], [6.718, 9.4, 23.319], [3.876, 0.683, 19.985], [1.316, 0.657, 19.87], [1.464, 5.896, 23.321], [6.525, 7.62, 19.543], [5.065, 0.57, 18.228], [8.696, 1.99, 15.835], [9.267, 4.076, 16.618], [2.409, 5.824, 15.298], [6.514, 0.564, 19.828], [9.219, 9.368, 18.141], [8.533, 5.986, 16.204], [5.541, 1.389, 14.697], [9.598, 2.557, 14.165], [5.96, 2.384, 18.147], [4.93, 7.704, 18.822], [7.316, 7.724, 15.842], [5.484, 10.467, 15.817], [1.623, 8.599, 14.768], [1.394, 7.651, 19.802], [3.502, 4.276, 14.767], [6.899, 5.542, 17.668], [1.796, 9.58, 13.369], [8.21, 0.034, 15.564], [4.216, 6.204, 18.265], [1.757, 0.684, 13.985], [7.037, 9.422, 16.124], [1.51, 3.321, 14.863], [3.938, 7.056, 11.603], [0.975, 6.757, 14.49]]}, "structure_after_r2SCAN": {"cell_angstrom": [10.5, 10.5, 29.0], "elements": "O Si O O Si O O O O O O O Si Si O O Si Si O O Si O O O O O O Si Si O Si Si O Si Si Si O Si O O O Si Si O O O O O Si Si O O Si Si O O O O O O Si O O O O Si O O O O Si O O O O Hf O O Hf O O O O O O O Hf O O O O O O Hf O O O O Hf O O O Hf Hf O O Hf Hf O O O O O O O O Hf O Hf O Hf Hf O Hf O Hf O Hf O Hf Hf O Hf O O Hf O Hf Hf O O Hf O Hf Zr O O O O Zr Ge O O Ge O O O O Zr O Ge O O O Ge O O Zr", "tags": "111010100010011100000100100111111011000101011111000100100001010010110010122222112211112221212122112212111122211111121222122221212111212122211211111111111111111111111111", "positions_angstrom": [[2.286, 5.488, 10.021], [2.364, 6.684, 11.077], [10.394, 1.658, 10.669], [10.174, 3.996, 5.245], [6.29, 1.828, 11.788], [6.128, 1.006, 5.723], [5.754, 1.53, 10.279], [4.032, 7.667, 8.346], [0.287, 7.834, 7.561], [8.171, 8.088, 7.911], [3.435, 9.177, 12.835], [9.475, 1.37, 5.636], [5.433, 10.312, 6.617], [3.176, 4.236, 9.551], [9.845, 8.477, 9.89], [8.771, 10.181, 11.477], [9.619, 8.668, 8.311], [2.504, 10.096, 6.879], [2.319, 4.42, 5.624], [2.261, 8.677, 6.077], [0.765, 8.012, 6.017], [6.911, 7.104, 9.953], [1.303, 0.606, 6.506], [10.314, 9.224, 5.406], [8.513, 7.577, 11.998], [5.412, 8.695, 6.3], [7.575, 3.194, 5.547], [0.083, 3.443, 13.718], [4.444, 8.498, 11.778], [4.614, 4.363, 10.324], [6.989, 7.15, 11.563], [8.867, 1.137, 10.793], [10.251, 4.116, 9.83], [4.936, 7.294, 7.042], [5.195, 4.639, 11.827], [0.684, 3.086, 10.676], [6.409, 2.52, 7.849], [6.594, 1.3, 8.911], [6.242, 6.45, 7.489], [2.191, 2.99, 10.024], [8.523, 5.543, 8.469], [9.527, 8.763, 11.447], [10.264, 0.127, 6.29], [8.139, 1.127, 9.344], [0.78, 3.544, 12.244], [5.998, 8.286, 12.196], [5.744, 3.214, 12.371], [6.455, 5.674, 12.015], [9.132, 2.937, 5.954], [0.816, 5.0, 5.877], [6.099, 10.469, 8.1], [2.056, 8.013, 10.188], [6.217, 2.586, 6.224], [9.75, 4.507, 8.343], [1.437, 6.473, 12.354], [9.269, 3.171, 7.558], [0.504, 5.069, 7.475], [4.152, 6.164, 6.166], [0.719, 6.55, 5.313], [4.334, 9.306, 10.374], [3.755, 4.588, 6.396], [9.932, 4.909, 14.104], [2.544, 9.824, 8.471], [3.454, 4.271, 7.96], [0.349, 8.888, 12.352], [7.463, 6.754, 8.482], [3.983, 4.861, 12.859], [7.896, 2.04, 11.724], [3.888, 0.28, 6.476], [4.923, 3.544, 5.898], [3.255, 8.691, 9.33], [9.679, 10.195, 7.753], [1.287, 3.592, 19.56], [2.627, 1.855, 21.332], [-0.099, 1.847, 21.527], [4.031, 7.097, 21.822], [2.659, 0.098, 23.283], [7.911, 0.099, 23.284], [10.347, 3.722, 17.974], [4.002, 8.605, 17.824], [10.395, 5.344, 21.531], [7.905, 3.598, 23.298], [3.778, 3.487, 19.28], [4.637, 3.924, 15.903], [3.8, 1.78, 14.621], [0.033, 0.456, 15.975], [9.278, 3.594, 21.823], [2.655, 3.596, 23.293], [0.22, 0.092, 23.342], [6.734, 2.003, 15.058], [2.618, 5.341, 21.335], [10.008, 6.808, 15.905], [7.868, 5.341, 21.337], [7.693, 5.309, 19.198], [7.878, 1.857, 21.337], [-0.098, 8.842, 21.524], [3.214, 0.978, 17.254], [1.122, 8.893, 17.656], [1.369, 1.846, 22.915], [7.908, 7.095, 23.288], [3.752, 7.148, 19.809], [5.466, 7.101, 23.352], [5.269, 3.818, 17.73], [10.293, 0.042, 17.954], [9.034, 3.578, 19.55], [6.518, 3.672, 19.476], [4.031, 3.598, 21.822], [6.62, 1.85, 22.919], [5.147, 8.846, 21.531], [5.758, 0.672, 12.808], [8.99, 0.077, 19.706], [9.137, 5.55, 17.809], [8.987, 7.134, 19.684], [1.108, 5.3, 17.678], [8.663, 1.421, 17.628], [0.216, 7.095, 23.347], [1.854, 1.25, 15.585], [5.471, 0.098, 23.345], [9.283, 7.093, 21.82], [5.464, 3.598, 23.351], [7.734, 8.899, 19.209], [4.037, 0.1, 21.819], [2.656, 7.094, 23.29], [6.615, 5.347, 22.923], [5.152, 1.85, 21.53], [7.465, 1.791, 19.224], [5.144, 5.349, 21.536], [2.389, 8.909, 19.225], [2.625, 8.845, 21.334], [2.415, 5.28, 19.207], [-0.075, 7.209, 17.956], [0.971, 2.05, 17.597], [1.368, 8.842, 22.915], [6.545, 9.081, 17.451], [7.877, 8.845, 21.335], [2.393, 1.829, 19.127], [0.214, 3.593, 23.349], [9.288, 0.094, 21.817], [6.618, 8.846, 22.917], [3.788, 0.117, 19.609], [1.226, 0.159, 19.449], [1.364, 5.342, 22.919], [6.43, 7.08, 19.131], [5.016, 0.029, 17.849], [8.636, 1.507, 15.463], [9.178, 3.566, 16.259], [2.312, 5.518, 15.07], [6.429, 0.023, 19.442], [9.123, 8.84, 17.77], [8.476, 5.513, 15.821], [5.396, 1.041, 14.492], [9.561, 2.234, 13.866], [5.888, 1.855, 17.778], [4.834, 7.161, 18.412], [7.195, 7.232, 15.428], [5.368, 10.05, 15.52], [1.593, 8.358, 14.714], [1.327, 7.102, 19.442], [3.378, 3.972, 14.473], [6.84, 5.01, 17.286], [1.746, 9.368, 13.323], [8.097, -0.451, 15.148], [4.127, 5.65, 17.898], [1.633, 0.501, 13.79], [6.932, 8.932, 15.705], [1.382, 3.062, 14.757], [3.932, 6.971, 11.48], [0.917, 6.547, 14.302]]}, "run_times": ["melt and quench of 2 cells with the learned potential PET-MAD, 64 runs (168 atoms): 2,109 to 6,136 s each on 4 vCPUs (AMD EPYC, Intel Xeon).", "r²SCAN relaxation, 128 runs (168 atoms): 109 to 1,569 s each on 16 vCPUs (AMD EPYC, Intel Xeon).", "HSE06 single point, 4 runs (168 atoms): 424 to 1,477 s each on 16 vCPUs (AMD EPYC, Intel Xeon)."]}